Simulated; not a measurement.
{"formula": "Ti6NiCu", "space_group": "I4/mmm", "property": "magnetic ordering temperature, exchange couplings and magnons", "method": {"name": "r²SCAN linear response, with a classical Monte Carlo", "program": "The DFT code and UppASD 6.0.2"}, "notes": ["The spins are turned slightly, with all the electrons free to relax, and the energy is mapped on E = −Σ J e·e over pairs of unit vectors, so a positive J favours parallel spins.", "The model leaves out anisotropy, which can hold a collinear order against a small gain.", "The Curie–Weiss temperature is much rougher than an ordering temperature, and can have the wrong sign where couplings compete.", "A coupling's neighbours are the number of such pairs that an atom of its first site has, on average.", "An element's sites are numbered as they come in the structure."], "caution": "Some of these results are doubtful; see the notes after them.", "structure": {"cell": {"a": 4.145, "c": 14.383}, "sites": [["Ti", "4e", 0, 0, 0.2498], ["Ti", "8g", 0, 0.5, 0.1136], ["Ni", "2a", 0, 0, 0], ["Cu", "2b", 0, 0, 0.5]], "relaxed_in": "r²SCAN", "starting_structure": "a calculated one from the Alexandria database"}, "values": {"neel_temperature_K": null, "mean_field_temperature_K": null, "curie_weiss_temperature_K": 0.19, "model_keeps_the_order": false, "magnon_bandwidth_meV": null, "mean_spins_with_what_they_induce_μB": {"Ni": 1.12}, "chief_couplings": [{"pair": "Ni–Ni", "distance_Å": 4.15, "neighbours": 2, "spins": "parallel", "J_meV": 1.92}, {"pair": "Ni–Ni", "distance_Å": 4.15, "neighbours": 2, "spins": "opposed", "J_meV": 1.08}, {"pair": "Ni–Ni", "distance_Å": 5.86, "neighbours": 4, "spins": "opposed", "J_meV": -1.9}, {"pair": "Ni–Ni", "distance_Å": 7.77, "neighbours": 4, "spins": "opposed", "J_meV": -0.17}, {"pair": "Ni–Ni", "distance_Å": 7.77, "neighbours": 4, "spins": "parallel", "J_meV": -0.09}, {"pair": "Ni–Ni", "distance_Å": 9.27, "neighbours": 8, "spins": "half opposed", "J_meV": 0.2}, {"pair": "Ni–Ni", "distance_Å": 9.73, "neighbours": 16, "spins": "half opposed", "J_meV": 0.51}, {"pair": "Ni–Ni", "distance_Å": 11.36, "neighbours": 8, "spins": "half opposed", "J_meV": -0.91}, {"pair": "Ni–Ni", "distance_Å": 14.38, "neighbours": 2, "spins": "opposed", "J_meV": 0.19}]}, "ground_state": {"method": "r²SCAN", "program": "dft", "energy_above_hull_meV_per_atom": 45, "magnetic_order": "antiferromagnetic", "kind_of_order_is_decided_in_this_method": false}, "notes_on_the_results": {"notes": ["In this calculation it is a metal. The moment on Ti2 (0.27 μB) counts as induced, and not as a spin. Induced moments are by Hirshfeld's partitioning.", "All of one atom's couplings add up to: Ni +10.1 meV. In such a sum each counts as positive where it favours this order. The model fades them out between 12 and 24 Å, and each sum is of the faded ones, though the chief couplings are given whole. Pairs that the crystal's symmetry relates have different couplings in this order, which no Heisenberg model on a rigid lattice would give. The couplings are therefore averaged, and then add up to: Ni +7.44 meV. In the model, parallel spins lie 3.7 meV per spin above this order, with the structure held.", "Cooled in UppASD, the model ends in a spiral or canted state, 1.4 meV per spin below this order. That gain is 27.9% of the cooled state's energy. In that state the Ni–Ni pairs at 5.86 Å that are opposed in this order have a mean cosine of +0.09, and the Ni–Ni pairs at 11.36 Å that are parallel in this order have a mean cosine of −0.90. That is for the averaged couplings. With those that were calculated, a small turn lowers this order's energy.", "In a classical Monte Carlo (UppASD) the cooled state orders at 27 K, against 39 K in mean field. Since that state isn't the collinear order that was calculated, neither of its temperatures is given as a value. Couplings from small turns may not hold so far from the calculated order, so they suggest only that turning some spins would lower it. Moments this small change their size as they turn, which the model leaves out, so the temperatures may be wrong by a factor of two or more.", "The response is on a k-mesh of 432 points, with a smearing of 0.1 eV.", "A metal's distant couplings converge slowly. In our test on 142 metals of up to 16 atoms, by the force theorem, a k-mesh 1.5 times as fine, with the couplings faded out by 36 Å, changed the mean-field temperature by a median 1%. It changed those stiffnesses and magnon speeds that we would give as values by a median 3%, and one in ten by over 14%, and it reversed the order's stability against small turns in 9 of the metals.", "The remaining notes are on the crystal's structure and ground state.", "The magnetic order is undecided, since the lowest states are too close to rank with confidence. DFT often gives a metal weak moments that the real one lacks, so this one's may not be real."]}, "run_times": {"this_property": ["r²SCAN single point (16 atoms, 80 k-points, spin-polarised, light settings): 15 s on 16 vCPUs (AMD EPYC).", "r²SCAN single point with exchange couplings (16 atoms, 432 k-points, spin-polarised): 22 min on 60 vCPUs (Intel Xeon).", "UppASD, classical Heisenberg Monte Carlo temperature scan with the model's ground state (2 spins and 458 couplings per cell, supercells of some thousands of spins): 5.5 min on 2 vCPUs (Intel Xeon).", "Together these used 22 vCPU-hours."]}}